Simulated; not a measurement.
{"formula": "FeCr2IrO8", "space_group": "Cmmm", "property": "plasma frequency and Fermi velocity", "method": {"name": "r²SCAN+U (U = 2.5 eV on Fe and 1 eV on Cr)", "program": "The DFT code and BoltzTraP2 26.3.1", "known_error": "In our tests on 28 metals, its plasma frequencies missed the measured ones by 13% in the median and were mostly too high, most of all in the magnets Fe and FeSn, at 1.7 and 2.6 times the measured."}, "notes": ["BoltzTraP2 interpolated the bands from 704 irreducible k-points. The sums over the Fermi surface are at 300 K, without spin–orbit coupling. The plasma frequency is Drude's, unscreened. All electrons are taken to have one mean free path λ, which isn't calculated. Correlations that make electrons heavier are left out.", "These figures depend on the U, and this method can leave a real Mott insulator metallic.", "These are the figures of the magnetic order that is given, and can change much with that order.", "The remaining notes are on the crystal's structure and ground state.", "The magnetic orders were compared without spin–orbit coupling, which is strong on Ir, and can change which is lowest.", "r²SCAN+U can choose the wrong magnetic order, or give one to a crystal that really has none."], "caution": "The crystal's structure or ground state is in some doubt; see the notes after the results.", "structure": {"cell": {"a": 6.337, "b": 6.371, "c": 5.968}, "sites": [["Fe", "2a", 0, 0, 0], ["Cr", "4l", 0, 0.5, 0.2448], ["Ir", "2d", 0, 0, 0.5], ["O", "4g", 0.3093, 0, 0], ["O", "4h", 0.3037, 0, 0.5], ["O", "8n", 0, 0.2035, 0.2582]], "relaxed_in": "r²SCAN+U (U = 2.5 eV on Fe and 1 eV on Cr)", "starting_structure": "a calculated one from the Alexandria database"}, "values": {"plasma_frequency_eV": 2.31, "rms_fermi_velocity_1e5_m_per_s": 2.18, "resistivity_times_mean_free_path_1e-16_ohm_m2": 22.0, "lowest_plasma_frequency_eV": 2.02, "highest_plasma_frequency_eV": 2.79, "resistivity_times_mean_free_path_along_best_axis_1e-16_ohm_m2": 15.8, "resistivity_times_mean_free_path_along_worst_axis_1e-16_ohm_m2": 29.5, "spin_polarisation_of_current_percent": -56}, "ground_state": {"method": "r²SCAN+U", "program": "dft", "energy_above_hull_meV_per_atom": 40, "magnetic_order": "ferrimagnetic"}, "notes_on_the_results": {"notes": ["The plasma frequency is 2.79 eV along b, 2.04 along c and 2.02 along a, with a root mean square of 2.31.", "The resistivity times λ is 15.8 × 10⁻¹⁶ Ω m² along b, 25.4 along a and 29.5 along c, with a harmonic mean of 22.0.", "The mean plasma frequency is 1.09 eV for the majority spin and 2.04 eV for the minority spin, which add in squares. In these sums the two spins have 0.19 and 0.25 states per eV and atom, with root-mean-square velocities of 1.55 and 2.55 × 10⁵ m/s. With one relaxation time, the current's spin polarisation is 56%, in favour of the minority spin.", "The remaining notes are on the crystal's structure and ground state.", "The crystal comes out as a metal with its U, which suits insulators: a U favours moments, and an order of charges or orbitals that would open a gap can be missed."]}, "run_times": {"this_property": ["r²SCAN+U single point with band energies, 5 runs (12 atoms, 720 k-points, spin-polarised): from 18 s (bands at 288 k-points) to 37 s (bands at 704 k-points) on 16 vCPUs (AMD EPYC), summing to 2.4 min.", "BoltzTraP2, band interpolation and Boltzmann transport, 3 runs (12 atoms): from 4 s (7 bands, 123 irreducible k-points) to 6 s (8 bands, 704 irreducible k-points) on 4 vCPUs (Intel Xeon), summing to 15 s.", "Together these used 39 vCPU-minutes."]}}